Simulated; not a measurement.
{"title": "HCOOH breaking the last Si–O back bond of (*O)SiF₃, on amorphous SiO₂ with 4.1 OH per nm² (after 2 HF), at site 1", "sort": "cleavage of the last back bond", "process": "chemical etching, by neutral molecules or atoms in a vacuum, with no ions, light or solvent", "equation": "(*O)SiF₃ + HCOOH(g) → *OH + SiF₃(OCHO)(g)", "notation": "A star marks an atom that is bound to the rest of the solid, a dot a dangling bond, and (g) one molecule or atom in the gas.", "surface": "amorphous SiO₂ with 4.1 OH per nm². On the reacting Si atom, F took the place of OH. The surface had already been through (*O)₃SiF + HF(g) → (*O)₂SiF₂ + *OH. Then came (*O)₂SiF₂ + HF(g) → (*O)SiF₃ + *OH. Each earlier step gave the lowest such product that a search found, whatever its barrier. The values are those of this slab's site 1 alone, and a glass's other sites can differ widely, even with the same formula.", "molecules": ["HCOOH, formic acid"], "series": [{"series": "A molecule breaks one of a surface atom's bonds (the proton's relay: none; the surface: amorphous SiO₂ with 4.1 OH per nm²; the site: 1; the bond: to *O (a back bond); the atom's end groups: F₃; the atom's bonds to the solid: 1; the earlier steps: 2 × HF)", "what_changes": "the etchant", "here": "HCOOH"}, {"series": "A molecule breaks one of a surface atom's bonds (the etchant: HCOOH; the proton's relay: none; the atom's end groups: F₃; the atom's bonds to the solid: 1; the earlier steps: 2 × HF; the kind of bond: one to the solid)", "what_changes": "the surface and its site", "here": "amorphous SiO₂ with 4.1 OH per nm²; site 1; (*O)SiF₃; bond to *O (a back bond)"}, {"series": "A molecule breaks one of a surface atom's bonds (the etchant: HCOOH; the proton's relay: none; the surface: amorphous SiO₂ with 4.1 OH per nm²; the site: 1; the atom's end groups at first: F; the kind of bond: one to the solid; the earlier steps' gas: HF)", "what_changes": "the number of earlier steps on that atom", "here": "2, (*O)SiF₃, bond to *O (a back bond)"}], "method": {"slab": "The slab was cut from a glass that the learned potential PET-MAD-S 1.6 quenched from the melt, and that r²SCAN+rVV10 relaxed to zero stress. Its lower part is held, and the cut bonds there are capped with H or OH. That potential chose which silanols to condense, and annealed the top, and r²SCAN+rVV10 then chose among several forms. For this record DFT relaxed all but the 34 held atoms of the slab's 104 (Si₂₉H₁₃O₅₉F₃), in a periodic cell of 12.05 by 12.04 Å at 91° (1.45 nm²) that is 27.5 Å high. The cell's sides and the held atoms' places were set beforehand, with our DFT code, another plane-wave PAW code.", "dft": "Plane-wave PAW DFT in VASP 6.6.1, with a cutoff of 500 eV, the Γ point alone, Gaussian smearing of 0.01 eV and a dipole correction. Each gas is one molecule in a box, at the same cutoff. The PAW datasets are VASP's C_GW_new, F_GW_new, H_GW, O_GW_new and Si, whose projectors are applied in real space on slabs. Structures were converged on r²SCAN+rVV10's own forces, to 0.03 eV/Å unless a doubt says otherwise, by our optimiser, in which a learned potential only chooses the next point. Each energy is then a single point from a fresh start, with its total moment held at a whole number. Where a closed shell on a slab had orbitals that polarise easily, or a narrow gap, a start with opposed moments was tried too, and a triplet if that won, if the gap was narrow or, in r²SCAN+rVV10, if one atom had filled and empty levels close together. A molecule with a small gap was tried at other total moments. Other methods began from r²SCAN+rVV10's moments, and on a slab kept an open shell's total. The lowest state is given, and that search can miss a lower one. The values in HSE06-D3(BJ), rev-vdW-DF2 and RPBE are such single points on r²SCAN+rVV10's structures, and not those methods' own minima or saddles. RPBE has no dispersion term, so can put a state that dispersion binds, as it does a large adsorbed molecule, far too high. Short launches in RPBE start each run, seed its spins, and print the charges of r²SCAN+rVV10's orbitals, which they then hold still. Their energies and forces, of which VASP can warn, aren't used. HSE06's exact exchange is on VASP's coarser grid (PRECFOCK = Fast), which by an estimate puts about 1% of such cases off by 0.02 to 0.05 eV, or over 10% of a small value.", "search": "Paths were searched with the potential PET-MAD (PET-MAD-S 1.6, learned from r²SCAN without spin), with D3(BJ) added. From 1 choice of reacting atoms it relaxed 179 poses with the bonds half made, tried to climb from 28 of them to saddles, and drove the bonds from 16 other starts, and found 18 paths, repeats included. 5 of the lowest paths were then tried in DFT. The record gives one that runs downhill from the gas if there is one, and otherwise the lowest, preferring those without side reactions. Each saddle has a negative curvature in DFT, and was followed down on both sides. A lower path, or another reaction altogether, may exist. Any barrier between the gas and the path's start wasn't searched for in DFT. Beside those counts, a second search from 40 new starts, with another learned potential, offered DFT two further paths. The path that is given came from it. The lowest product was also sought by a second search, from new starts.", "clusters": "A value “on a cluster” is the slab's in HSE06-D3(BJ), plus the named method's less HSE06-D3(BJ)'s on CH5F3O3Si2, which is cut from each structure around the reacting atoms, with H on its 3 cut bonds. A gas is its own cluster. Those runs are PySCF's, all-electron and scalar-relativistic (X2C), with density fitting and no counterpoise correction. The functionals are in x2c-TZVPPall with added diffuse functions, and the VV10 and rVV10 terms are evaluated on densities that were converged without them. CCSD(T) is on restricted Hartree–Fock orbitals in x2c-TZVPPall, with a frozen core, and without the empty natural orbitals that MP2 and HSE06 hardly fill. MP2 adds those orbitals and the step to x2c-QZVPPall with diffuse functions, without extrapolating. Whatever the cluster leaves out, such as most of a molecule's binding by dispersion, stays the hybrid's. As a test of the cut, the change from r²SCAN+rVV10 to HSE06-D3(BJ) in the reaction energy differs by 0.02 eV between cluster and slab, or 3% of that value. In six steps of deposition, ωB97M-V's values on a cluster lay a mean 0.07 eV (6%) from its values on the whole slab in our DFT code, mostly binding more, and 0.19 eV (25%) for one adsorption.", "zero_point_terms": "They are harmonic, from the vibrations of 11 atoms at and around the reacting bonds, with all the others held. DFT's are from central differences of 0.03 Å, which soften the turning of an X–H, so that a free H₂'s or HF's reads up to about 200i cm⁻¹. "}, "known_errors": ["Where 17 saddles from the same search were set against experiments, mostly for small molecules on silicon and metals, r²SCAN+rVV10's energy from the gas was off by 0.38 eV on average (70% of their mean size), and too low in 16. Against seven measured activation energies of eliminations from silanes, halodisilanes and germanes in the gas, r²SCAN+rVV10 with zero-point terms was off by 0.18 eV on average (8%), and missed our mark on the changes between like reactions (0.28 eV off, or about 100% of their mean size). On those molecules ωB97M-V (7%) and CCSD(T) (5%) met our marks. The highest step of one atom's removal didn't predict the measured activation energies of eight whole etches of Si and SiO₂, and missed our mark. Three of those, all by halogens or their atoms, had a stage for which no path to a stable product was found, and the other five were off by 0.8 eV on average (about 80%). These checks, and any counts of repeated searches, are from calculations in our DFT code, another code. The quickest 26 of 28 steps that were searched afresh in both codes had the same sort of outcome, though in one a search found only a part of the path. Their r²SCAN+rVV10 barriers and other energies differed by a mean 0.018 eV (under 2%), and by at most 0.05 eV but for two reaction energies (0.13 and 0.28 eV), whose searches probably found different products. The other 2 weren't compared.", "In a random 44 steps with a whole barrier, a harder search from another seed moved that by a mean 0.04 eV (3%), and lowered no highest saddle by over 0.05 eV, but in two it found only a barrier 0.3 or 0.5 eV (5 or 48%) higher. Of eight with a partial or stray path, it lowered one by 1.05 eV (75% of those barriers' mean). Of 11 with no barrier, it gave a saddle in one. ", "Energies are electronic ones, extrapolated to no smearing, with no zero-point, thermal or entropy terms and no spin–orbit coupling. They hold for this slab and coverage, and the slab's size wasn't varied for this case.", "A surface that earlier steps prepared may not be in its lowest form. "], "doubts": ["This is one patch of 1.5 nm² of one glass, whose sites differ from each other and from other patches'. It has strained small rings, and hollows about 5 Å deep.", "Some of these results are doubtful; see the notes after them."], "reacting_bonds": {"mechanism_searched": "The reacting Si atom gains OCHO, and the O atom from which it parts gains H.", "site_and_mechanism": "directly", "bonds_to_form": ["Si74–O107", "O78–H108"], "bonds_to_break": ["O105–H108", "Si74–O78"]}, "outcome": "One saddle was found on the path. The step's largest rise is from the adsorbed complex to the products apart.", "values": [{"quantity": "barrier, for a later part of the step", "definition": "The energy of the saddle less that of the adsorbed complex. The path itself starts 0.90 eV above the latter, and no barrier between those two was calculated.", "eV": {"r²SCAN+rVV10": 0.96, "CCSD(T) on a cluster": 0.99, "HSE06-D3(BJ)": 0.96, "rev-vdW-DF2": 0.89, "RPBE": 0.77, "ωB97M-V on a cluster": 0.94}, "agreement": "The slab's 3 methods with dispersion span 0.07 eV, or 7% of r²SCAN+rVV10's value.", "zero_point_term_to_add_eV": {"r²SCAN+rVV10": -0.03}}, {"quantity": "saddle's energy from the gas, for a later part of the step", "definition": "The energy of the saddle less that of the reactants apart. It's negative where the saddle lies below the gas's level.", "eV": {"r²SCAN+rVV10": 0.29, "CCSD(T) on a cluster": 0.41, "HSE06-D3(BJ)": 0.39, "rev-vdW-DF2": 0.35, "RPBE": 0.86, "ωB97M-V on a cluster": 0.33}, "agreement": "The slab's 3 methods with dispersion agree on the sign, and span 0.10 eV, or 34% of r²SCAN+rVV10's value. RPBE, without dispersion, has the same sign as r²SCAN+rVV10.", "zero_point_term_to_add_eV": {"r²SCAN+rVV10": 0.02}}, {"quantity": "reverse barrier, for a part of the step", "definition": "The energy of the saddle less that of the path's end.", "eV": {"r²SCAN+rVV10": 0.11, "CCSD(T) on a cluster": 0.16, "HSE06-D3(BJ)": 0.13, "rev-vdW-DF2": 0.11, "RPBE": 0.26, "ωB97M-V on a cluster": 0.12}, "agreement": "The slab's 3 methods with dispersion span 0.02 eV, or 18% of r²SCAN+rVV10's value.", "zero_point_term_to_add_eV": {"r²SCAN+rVV10": 0.0}}, {"quantity": "largest rise", "definition": "Each method's own largest rise from one state to a later one, between the reactants and the products, among the states that it calculated. In r²SCAN+rVV10 it's from the adsorbed complex to the products apart. In r²SCAN+rVV10 its surface after the step lies 0.19 eV above the lowest product found, so a better way to the gas may need up to that much less.", "eV": {"r²SCAN+rVV10": 1.3, "CCSD(T) on a cluster": 1.2, "HSE06-D3(BJ)": 1.22, "rev-vdW-DF2": 1.12, "RPBE": 0.86, "ωB97M-V on a cluster": 1.23}, "agreement": "The slab's 3 methods with dispersion span 0.18 eV, or 14% of r²SCAN+rVV10's value.", "zero_point_term_to_add_eV": {"r²SCAN+rVV10": -0.05}}, {"quantity": "adsorption energy", "definition": "The energy of the adsorbed complex less that of the reactants apart. It's negative where the gas binds, before it reacts. Only places near the reacting sites were searched.", "eV": {"r²SCAN+rVV10": -0.67, "CCSD(T) on a cluster": -0.58, "HSE06-D3(BJ)": -0.57, "rev-vdW-DF2": -0.55, "RPBE": 0.09, "ωB97M-V on a cluster": -0.61}, "agreement": "The slab's 3 methods with dispersion agree on the sign, and span 0.12 eV, or 18% of r²SCAN+rVV10's value. RPBE, without dispersion, has the opposite sign to r²SCAN+rVV10.", "zero_point_term_to_add_eV": {"r²SCAN+rVV10": 0.04}}, {"quantity": "reaction energy", "definition": "The energy of the products apart less that of the reactants apart. It's negative where the step releases energy. The surface after was relaxed from this path's end, and may not be in its lowest form.", "eV": {"r²SCAN+rVV10": 0.63, "CCSD(T) on a cluster": 0.62, "HSE06-D3(BJ)": 0.65, "rev-vdW-DF2": 0.57, "RPBE": 0.35, "ωB97M-V on a cluster": 0.62}, "agreement": "The slab's 3 methods with dispersion agree on the sign, and span 0.08 eV, or 13% of r²SCAN+rVV10's value. RPBE, without dispersion, has the same sign as r²SCAN+rVV10.", "zero_point_term_to_add_eV": {"r²SCAN+rVV10": -0.01}}, {"quantity": "reaction energy to the lowest product found", "definition": "The same equation's energy, to the lowest product of a separate search over sites and conformers, which a learned potential proposed and DFT relaxed. No path to that product was calculated. This case's series take this value. Its route or site: directly. In it O78 is bonded to H108 and Si71; H108 is bonded to O78.", "eV": {"r²SCAN+rVV10": 0.44, "HSE06-D3(BJ)": 0.47, "rev-vdW-DF2": 0.37, "RPBE": 0.21}, "agreement": "The slab's 3 methods with dispersion agree on the sign, and span 0.10 eV, or 23% of r²SCAN+rVV10's value. RPBE, without dispersion, has the same sign as r²SCAN+rVV10."}, {"quantity": "reaction energy before anything leaves", "definition": "The energy of the path's end less that of the reactants apart.", "eV": {"r²SCAN+rVV10": 0.18, "CCSD(T) on a cluster": 0.25, "HSE06-D3(BJ)": 0.26, "rev-vdW-DF2": 0.23, "RPBE": 0.6, "ωB97M-V on a cluster": 0.21}, "agreement": "The slab's 3 methods with dispersion agree on the sign, and span 0.08 eV, or 44% of r²SCAN+rVV10's value. RPBE, without dispersion, has the same sign as r²SCAN+rVV10.", "zero_point_term_to_add_eV": {"r²SCAN+rVV10": 0.02}}, {"quantity": "desorption energy of what leaves", "definition": "The energy of the products apart less that of the path's end. It includes the surface's relaxation afterwards, and no barrier to it was searched for. In r²SCAN+rVV10 its surface after the step lies 0.19 eV above the lowest product found, so a better way to the gas may need up to that much less.", "eV": {"r²SCAN+rVV10": 0.45, "CCSD(T) on a cluster": 0.37, "HSE06-D3(BJ)": 0.38, "rev-vdW-DF2": 0.33, "RPBE": -0.25, "ωB97M-V on a cluster": 0.41}, "agreement": "The slab's 3 methods with dispersion agree on the sign, and span 0.12 eV, or 27% of r²SCAN+rVV10's value. RPBE, without dispersion, has the opposite sign to r²SCAN+rVV10.", "zero_point_term_to_add_eV": {"r²SCAN+rVV10": -0.02}}], "notes": ["No rate is given, since the barrier or the vibrations that were calculated don't support one."], "states": {"about": "All of these are r²SCAN+rVV10's, unless a key names another method. An atom's number is its place in the cell, and a bonded neighbour is any atom within about 1.3 times the sum of the covalent radii, which at a saddle can be a mere contact. Energies count from the surface before the step, with any arriving gas far away. An imaginary wavenumber is from DFT's curvature along a direction that the optimiser's model gave, so its size is roughly a lower limit. Stiff vibrations are the harmonic ones above 1300 cm⁻¹, of the atoms around the reacting bonds alone. A slab's gap and edges are those of the whole thin slab at its k-points, surface states and underside included, so they aren't the material's own. Where a molecule has no bound empty level, its LUMO is a state of its box. The dipole is the whole cell's, and is positive where its positive end is on top. Bader's charges are from VASP's smooth valence density, in basins that critic2 found, and in tests lay up to 0.23 e from those of our DFT code (about 6% of Si's, and 10% of H's). ", "in_order": [{"state": "the surface before the step", "is": "a minimum", "lengths_Å": {"Si74–O78": 1.6}, "bonded_neighbours_Å": {"Si74": "F100 1.56, F103 1.57, F101 1.57, O78 1.60", "O78": "Si74 1.60, Si71 1.63"}, "bader_charges_e": {"Si74": 3.28, "O78": -1.62}, "gap_eV": {"r²SCAN+rVV10": 6.43, "HSE06-D3(BJ)": 7.52}, "band_edges_from_the_vacuum_eV": {"r²SCAN+rVV10": {"highest_filled": -8.19, "lowest_empty": -1.76}, "HSE06-D3(BJ)": {"highest_filled": -9.15, "lowest_empty": -1.62}}, "dipole_e_Å": -0.34, "angles_deg": {"Si74–O78–Si71": 142}}, {"state": "the arriving gas", "is": "a molecule of CH₂O₂", "lengths_Å": {"O105–H108": 0.97}, "stiff_vibrations_per_cm": [1392, 1813, 3029, 3675], "bonded_neighbours_Å": {"O105": "H108 0.97, C106 1.34", "O107": "C106 1.20", "H108": "O105 0.97"}, "bader_charges_e": {"O105": -1.19, "O107": -1.2, "H108": 0.64}, "homo_lumo_gap_eV": {"r²SCAN+rVV10": 6.05, "HSE06-D3(BJ)": 7.46}}, {"state": "the adsorbed complex", "is": "a minimum off the path, the lowest that was found with the gas whole, which may lie at another site", "energy_eV": -0.67, "lengths_Å": {"O105–H108": 1.0, "H108–O90": 1.71, "O105–H95": 1.92}, "stiff_vibrations_per_cm": [1350, 1409, 1766, 3041, 3203], "bonded_neighbours_Å": {"O90": "H91 0.97, Si69 1.64", "H95": "O94 0.97", "O105": "H108 1.00, C106 1.33", "H108": "O105 1.00"}, "bader_charges_e": {"O90": -1.47, "H95": 0.71, "O105": -1.25, "H108": 0.7, "sum over the atoms from the gas": -0.01}, "gap_eV": {"r²SCAN+rVV10": 5.91, "HSE06-D3(BJ)": 7.01}, "dipole_e_Å": -0.37}, {"state": "the path's start", "is": "a minimum", "energy_eV": 0.23, "lengths_Å": {"Si74–O107": 1.71, "O78–H108": 1.05, "O105–H108": 1.44, "Si74–O78": 1.9}}, {"state": "the saddle", "is": "a saddle", "energy_eV": 0.29, "lengths_Å": {"Si74–O107": 1.64, "O78–H108": 0.98, "O105–H108": 1.8, "Si74–O78": 2.31}, "angles_deg": {"O78–Si74–O107": 83, "O105–H108–O78": 140, "Si74–O78–H108": 105}, "stiff_vibrations_per_cm": [1399, 1761, 3076, 3481], "bonded_neighbours_Å": {"Si74": "F101 1.58, F100 1.58, F103 1.58, O107 1.64", "O78": "H108 0.98, Si71 1.64", "O105": "C106 1.20", "O107": "C106 1.34, Si74 1.64", "H108": "O78 0.98"}, "bader_charges_e": {"Si74": 3.27, "O78": -1.5, "O105": -1.19, "O107": -1.39, "H108": 0.7}, "gap_eV": {"r²SCAN+rVV10": 5.99, "HSE06-D3(BJ)": 7.4}, "dipole_e_Å": -0.44}, {"state": "the path's end", "is": "a minimum", "energy_eV": 0.18, "lengths_Å": {"Si74–O107": 1.62, "O78–H108": 0.98, "O105–H108": 2.6, "Si74–O78": 2.84}, "stiff_vibrations_per_cm": [1397, 1812, 3082, 3466], "bonded_neighbours_Å": {"Si74": "F101 1.56, F100 1.57, F103 1.58, O107 1.62", "O78": "H108 0.98, Si71 1.62", "O105": "C106 1.19", "O107": "C106 1.36, Si74 1.62", "H108": "O78 0.98"}, "bader_charges_e": {"Si74": 3.28, "O78": -1.5, "O105": -1.17, "O107": -1.4, "H108": 0.69}, "gap_eV": {"r²SCAN+rVV10": 5.85, "HSE06-D3(BJ)": 6.99}, "dipole_e_Å": -0.48}, {"state": "the surface after the step", "is": "a minimum", "lengths_Å": {"O78–H108": 0.97}, "stiff_vibrations_per_cm": [3546], "bonded_neighbours_Å": {"O78": "H108 0.97, Si71 1.61", "H108": "O78 0.97"}, "bader_charges_e": {"O78": -1.53, "H108": 0.72}, "gap_eV": {"r²SCAN+rVV10": 6.39, "HSE06-D3(BJ)": 7.49}, "band_edges_from_the_vacuum_eV": {"r²SCAN+rVV10": {"highest_filled": -8.1, "lowest_empty": -1.7}, "HSE06-D3(BJ)": {"highest_filled": -9.04, "lowest_empty": -1.55}}, "dipole_e_Å": -0.32}, {"state": "the leaving gas", "is": "a molecule of SiCHO₂F₃", "lengths_Å": {"Si74–O107": 1.64}, "stiff_vibrations_per_cm": [1378, 1805, 3058], "bonded_neighbours_Å": {"Si74": "F103 1.56, F101 1.56, F100 1.56, O107 1.64", "O105": "C106 1.19", "O107": "C106 1.36, Si74 1.64"}, "bader_charges_e": {"Si74": 3.28, "O105": -1.17, "O107": -1.39}, "homo_lumo_gap_eV": {"r²SCAN+rVV10": 5.91, "HSE06-D3(BJ)": 7.35}}]}, "structures": {"about": "Positions in Å of the reacting groups and the atoms that hold them, with the vacuum along +z. The minima and saddles are r²SCAN+rVV10's. The slab is periodic in its plane, so two bonded atoms may be printed a cell apart.", "the path's start": "Si71 10.91 0.34 14.51; Si74 9.44 1.37 17.21; O78 9.86 0.19 15.79; F100 8.94 2.36 18.37; F101 10.98 1.27 17.65; F103 9.14 2.42 16.04; O105 9.34 -1.81 17.08; C106 8.53 -1.18 17.75; O107 8.44 0.12 17.81; H108 9.80 -0.77 16.19; H109 7.78 -1.69 18.37", "the saddle": "Si71 10.84 0.37 14.55; Si74 9.80 1.78 17.60; O78 9.75 0.37 15.77; F100 9.87 2.80 18.81; F101 11.03 0.85 17.90; F103 9.97 2.78 16.38; O105 8.27 -1.02 17.45; C106 7.71 0.00 17.77; O107 8.27 1.21 17.83; H108 9.35 -0.46 16.11; H109 6.66 0.05 18.08", "the path's end": "Si71 10.64 0.39 14.60; Si74 9.38 1.88 18.02; O78 9.36 0.39 15.60; F100 9.53 2.70 19.35; F101 10.33 0.64 18.16; F103 9.89 2.84 16.88; O105 7.45 -0.60 17.74; C106 7.03 0.51 17.71; O107 7.79 1.63 17.83; H108 8.69 -0.31 15.48; H109 5.97 0.80 17.60"}, "notes_on_the_results": {"doubts": ["The path's start lies 0.90 eV above the adsorbed complex. No path up to it was converged, so a higher saddle may lie there.", "At the path's start O105–H108 parted already. No saddle was located for that, and one may lie higher."]}, "run_times": ["search for the lowest product with the learned potential PET-MAD and D3(BJ), 3 runs (102 to 109 atoms): 634 to 700 s each on 16 vCPUs (AMD EPYC).", "relaxations with the learned potential PET-MAD and D3(BJ) (104 atoms): 685 s on 8 vCPUs (Intel Xeon).", "search for the step's paths with the learned potential PET-MAD and D3(BJ) (109 atoms): 10,088 s on 16 vCPUs (Intel Xeon).", "starts for a second search with the learned potential PET-MAD and D3(BJ) (109 atoms): 357 s on 8 vCPUs (Intel Xeon).", "searches for saddles and their ends with a learned potential, and not DFT (109 atoms): 197 s on one shared H100.", "single points on a second search's paths with the learned potential PET-MAD and D3(BJ) (109 atoms): 329 s on 4 vCPUs (AMD EPYC).", "first guesses at the step's saddles with the learned potential PET-MAD and D3(BJ) (109 atoms): 349 s on 16 vCPUs (Intel Xeon).", "relaxations with a learned potential, and not DFT (101 atoms): 42 s on one shared H100.", "checks of the proposed structures with the learned potential PET-MAD and D3(BJ) (109 atoms): 120 s on 8 vCPUs (AMD EPYC).", "single points of a molecule or a capped cluster in HSE06-D3(BJ), ωB97M-V, r²SCAN+rVV10, in a triple-zeta basis, in PySCF, 7 runs (5 to 14 atoms): 19 to 168 s each on 8 vCPUs (AMD EPYC).", "CCSD(T) of a molecule or a capped cluster in a triple-zeta basis, with MP2 in a quadruple-zeta one, in PySCF, 3 runs (5 to 9 atoms): 14 to 114 s each on 8 vCPUs (AMD EPYC).", "CCSD(T) of a molecule or a capped cluster in a triple-zeta basis, with MP2 in a quadruple-zeta one, in PySCF, 4 runs (8 to 14 atoms): 97 to 587 s each on 16 vCPUs (AMD EPYC, Intel Xeon)."]}